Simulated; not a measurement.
{"material": "amorphous SiO₂/largely crystalline HfO₂ with an oxide layer of 75% C and 25% Ag", "family": "dipole layers between amorphous silica and largely crystalline hafnia", "design": {"dopant": "C", "codopant": "Ag", "share": 25}, "added_cations_1e14_per_cm2": {"Ag": 1.81, "C": 5.44}, "method": "Learned potentials made this structure. NEP89 quenched the two films, and PET-MAD relaxed them, and then, with every mass set to 25 u, melted the middle of the stack at 5000 K, held it at 3200 K for 4.5 ps, cooled it to 1400 K in 9 ps and then to 100 K, and relaxed it. r²SCAN at 500 eV (PAW, Γ point, dipole correction) then relaxed it for up to 12 steps, towards 0.12 eV/Å. Atoms tagged 0 stayed where the potentials put them, and those tagged 2 moved as one body. The undoped stacks' and crystalline oxides' values were calculated beforehand in the DFT code, with the same PAW files. A threshold shift is the vacuum step of a blank, which is the same stack with a layer of HfO₂, less this stack's. In trials with C alone, no chain of bonds joined the silica to the hafnia in 12 of 16 cells. The shift of such a cell is that of two separate faces with the oxide between them, and not of a bonded gate stack. About half of the carbon was free CO₂.", "check_against_measurements": "This method missed its check: for six elements, differences between mean shifts were 0.32 V off, where 0.25 was allowed and predicting no change gives 0.44. That supports a large change's direction, and not its size. The other quantities are unchecked. No measured shift was compared for Ag. No measured shift was compared for C.", "limits": "There is no silicon channel, gate metal or fixed charge, and the layer was put at the interface by hand. The potentials have no explicit long-range electrostatics. PET-MAD's energies favour large dipoles more than r²SCAN's do, so it probably exaggerates differences between layers. The slab's free faces can set its gap. The melt's height is fixed by an assumed volume for each oxide, which the added thickness mostly repeats.", "note": "This is one small glass. Its step scatters from glass to glass by 0.6 to 1.2 V, depending on the layer, so only the mean of many is a prediction. A state's shares are as the DFT code divides it among the atoms, and another division would give other shares.", "zero_of_the_shifts": "The blank only adds HfO₂ to HfO₂, which should shift nothing, yet its vacuum step lies 0.26 ± 0.05 V from that of the stack with no layer, for an unknown cause. So the zero of these shifts is unsure by about that much, and those from the blank were mostly more negative than the measured ones.", "threshold_shift_of_all_cells_V": {"mean": -0.97, "standard_error": 0.121, "cells": 117, "mean_from_the_stack_with_no_layer": -0.696}, "r2SCAN": {"vacuum_step_hafnia_less_silica_eV": 0.53, "slab_gap_eV": 3.249, "highest_filled_state_shares": {"O": 0.44, "Si": 0.0, "Hf": 0.02, "C": 0.02, "Ag": 0.53}, "lowest_empty_state_shares": {"O": 0.61, "Si": 0.15, "Hf": 0.02, "C": 0.05, "Ag": 0.17}, "threshold_shift_V": -1.991, "largest_force_left_eV_per_angstrom": 0.764, "dopants": {"Ag": {"effective_coordination_number": 4.43, "oxygen_bond_angstrom": 2.449, "share_of_its_oxygens_on_Si": 0.2, "share_of_its_oxygens_on_Hf": 0.4}, "C": {"effective_coordination_number": 2.3, "oxygen_bond_angstrom": 1.201, "share_of_its_oxygens_on_Si": 0.0, "share_of_its_oxygens_on_Hf": 0.36}}, "Si_O_Si_bridges": 48, "oxygens_on_one_Si": 0, "O_O_bonds": 0}, "structure_from_the_learned_potentials": {"cell_angstrom": [10.5, 10.5, 30.0], "elements": "O Si O O O O O O O O O O O Si Si Si O O Si Si O O O O Si Si O Si Si O Si O Si O O O O Si O Si Si O O O Si O O O O O Si O O O O O O O Si O Si O Si O O Si Si Si Si O O O Hf O O Hf Hf O O O O O O O O O O O O Hf O O O Hf O Hf O O O O O O Hf O Hf O O Hf Hf Hf O O Hf O O O Hf Hf O O O O Hf O Hf Hf O Hf O Hf O Hf O O Hf Hf O O O Hf O O O Hf O O O O C C O O C O O C C O O C Ag O Ag O O", "tags": "011001110001000011001101111100011001001110000010100101100001111000110011111211222221112122211112112122211122112122221122112121221122211222111212111111111111111111111", "positions_angstrom": [[9.02, 7.674, 6.125], [8.002, 8.0, 12.176], [3.157, 7.126, 10.816], [6.569, 7.898, 8.735], [5.704, 0.952, 7.777], [3.253, 8.863, 12.709], [7.076, 6.712, 12.581], [2.58, 1.79, 9.735], [7.184, 9.766, 6.187], [5.627, 4.313, 5.559], [6.888, 3.154, 7.444], [1.225, 3.041, 11.626], [9.786, 10.264, 6.085], [10.114, 6.482, 6.463], [3.222, 9.884, 6.405], [6.782, 3.162, 5.816], [9.49, 7.745, 12.841], [1.704, 6.905, 13.07], [4.653, 4.762, 6.825], [9.652, 3.538, 6.1], [5.645, 6.102, 10.435], [0.588, 7.348, 10.711], [3.261, 10.345, 7.957], [5.828, 2.788, 9.823], [5.804, 5.857, 12.018], [1.882, 6.692, 9.93], [2.257, 9.803, 10.256], [0.267, 6.894, 12.264], [9.175, 4.836, 8.722], [6.327, 1.685, 5.325], [5.993, 0.391, 6.253], [7.102, 10.258, 10.038], [3.225, 10.007, 11.575], [0.166, 2.249, 5.958], [3.303, 5.57, 6.4], [10.424, 5.298, 12.243], [5.41, 5.811, 7.791], [2.508, 6.942, 6.817], [4.79, 10.154, 11.161], [5.575, 2.869, 11.415], [7.685, 8.889, 9.377], [2.224, 7.022, 8.41], [3.272, 8.268, 6.325], [9.987, 6.098, 8.055], [8.67, 9.215, 6.616], [1.891, 0.118, 5.784], [8.316, 8.018, 10.591], [4.352, 3.371, 7.661], [6.35, 1.525, 12.0], [10.084, 5.055, 5.653], [0.534, 0.724, 6.487], [9.735, 4.167, 10.087], [1.067, 7.062, 6.106], [2.648, 0.88, 12.235], [6.145, 4.23, 12.164], [8.748, 9.251, 8.237], [8.274, 3.358, 5.244], [9.363, 3.619, 7.683], [5.638, 2.512, 8.25], [3.973, 2.991, 11.656], [6.351, 10.456, 11.464], [4.469, 6.354, 12.841], [0.517, 4.378, 11.036], [4.597, 10.316, 5.685], [0.81, 0.624, 8.117], [6.348, 6.304, 8.991], [2.588, 2.218, 11.308], [3.169, 7.266, 12.431], [2.168, 0.381, 9.007], [7.698, 5.417, 8.986], [7.14, 9.396, 12.479], [1.678, 5.087, 10.145], [0.091, 7.564, 19.432], [3.749, 4.887, 16.238], [7.272, 8.969, 21.109], [2.033, 0.848, 24.324], [1.87, 10.139, 20.582], [3.79, 3.599, 21.098], [3.782, 7.247, 24.755], [3.782, 10.054, 24.696], [7.281, 10.056, 24.704], [7.284, 1.997, 24.754], [3.783, 4.804, 24.701], [7.452, 0.971, 20.445], [5.616, 9.122, 19.077], [9.199, 2.453, 12.99], [9.023, 4.851, 22.748], [3.83, 8.957, 21.133], [9.032, 7.572, 22.94], [9.032, 0.85, 24.326], [5.531, 10.099, 22.742], [4.934, 1.217, 18.93], [7.292, 6.667, 17.564], [3.992, 7.694, 19.63], [5.485, 4.322, 18.617], [2.033, 6.099, 24.328], [0.238, 8.862, 21.135], [5.824, 6.698, 20.073], [9.022, 10.1, 22.742], [2.718, 0.746, 18.836], [7.28, 4.807, 24.709], [5.532, 4.851, 22.747], [5.534, 0.849, 24.327], [2.398, 10.306, 15.571], [5.395, 4.755, 20.552], [8.711, 6.63, 20.032], [3.782, 1.995, 24.754], [0.283, 3.435, 23.228], [8.977, 5.291, 17.085], [2.002, 4.552, 20.51], [2.03, 4.846, 22.745], [3.756, 0.925, 20.758], [3.784, 8.685, 23.225], [2.033, 2.32, 22.936], [5.533, 7.572, 22.942], [2.03, 10.095, 22.741], [1.777, 5.322, 16.812], [9.156, 4.711, 20.558], [0.28, 10.054, 24.693], [0.284, 7.247, 24.754], [0.076, 4.642, 16.02], [0.289, 0.772, 20.335], [0.283, 8.684, 23.224], [4.544, 1.831, 15.51], [7.283, 3.44, 23.231], [9.079, 10.34, 20.643], [7.284, 7.248, 24.756], [3.783, 3.436, 23.228], [0.266, 3.555, 21.114], [5.817, 10.441, 20.653], [0.284, 1.996, 24.753], [9.031, 6.101, 24.331], [5.535, 2.322, 22.942], [7.264, 4.01, 21.051], [7.301, 7.81, 19.22], [5.534, 6.1, 24.332], [9.033, 2.324, 22.94], [0.282, 4.805, 24.699], [2.459, 7.29, 16.316], [5.558, 5.304, 17.0], [3.461, 6.013, 20.438], [2.033, 7.569, 22.938], [0.554, 5.994, 20.513], [7.282, 8.689, 23.228], [9.035, 9.041, 19.052], [0.331, 1.354, 17.134], [2.013, 8.482, 19.27], [8.635, 1.559, 16.424], [1.343, 9.925, 15.288], [9.734, 1.464, 16.786], [4.347, 8.372, 15.773], [7.236, 4.626, 16.063], [3.512, 2.244, 15.162], [4.289, 7.083, 17.594], [0.044, 6.607, 17.665], [3.788, 1.036, 19.442], [9.441, 1.542, 12.31], [9.028, 4.194, 18.636], [2.492, 2.641, 14.795], [3.678, 7.62, 16.494], [7.889, 3.954, 14.164], [9.683, 0.642, 11.629], [4.873, 10.226, 17.011], [1.942, 4.471, 18.53], [0.28, 9.574, 14.986]]}, "structure_after_r2SCAN": {"cell_angstrom": [10.5, 10.5, 30.0], "elements": "O Si O O O O O O O O O O O Si Si Si O O Si Si O O O O Si Si O Si Si O Si O Si O O O O Si O Si Si O O O Si O O O O O Si O O O O O O O Si O Si O Si O O Si Si Si Si O O O Hf O O Hf Hf O O O O O O O O O O O O Hf O O O Hf O Hf O O O O O O Hf O Hf O O Hf Hf Hf O O Hf O O O Hf Hf O O O O Hf O Hf Hf O Hf O Hf O Hf O O Hf Hf O O O Hf O O O Hf O O O O C C O O C O O C C O O C Ag O Ag O O", "tags": "011001110001000011001101111100011001001110000010100101100001111000110011111211222221112122211112112122211122112122221122112121221122211222111212111111111111111111111", "positions_angstrom": [[9.02, 7.674, 6.125], [7.995, 8.026, 12.132], [3.142, 7.1, 10.849], [6.569, 7.898, 8.735], [5.704, 0.952, 7.777], [3.311, 8.847, 12.678], [7.096, 6.702, 12.442], [2.565, 1.789, 9.733], [7.184, 9.766, 6.187], [5.627, 4.313, 5.559], [6.888, 3.154, 7.444], [1.219, 3.06, 11.632], [9.786, 10.264, 6.085], [10.114, 6.482, 6.463], [3.222, 9.884, 6.405], [6.782, 3.162, 5.816], [9.466, 7.802, 12.824], [1.709, 6.96, 13.112], [4.653, 4.762, 6.825], [9.652, 3.538, 6.1], [5.602, 6.078, 10.393], [0.596, 7.349, 10.755], [3.261, 10.345, 7.957], [5.808, 2.776, 9.819], [5.808, 5.821, 11.965], [1.877, 6.704, 9.947], [2.255, 9.794, 10.244], [0.262, 6.92, 12.326], [9.175, 4.836, 8.722], [6.327, 1.685, 5.325], [5.993, 0.391, 6.253], [7.069, 10.267, 10.016], [3.213, 10.01, 11.579], [0.166, 2.249, 5.958], [3.303, 5.57, 6.4], [10.429, 5.319, 12.254], [5.41, 5.811, 7.791], [2.508, 6.942, 6.817], [4.762, 10.214, 11.133], [5.561, 2.863, 11.42], [7.674, 8.907, 9.37], [2.224, 7.022, 8.41], [3.272, 8.268, 6.325], [9.987, 6.098, 8.055], [8.67, 9.215, 6.616], [1.891, 0.118, 5.784], [8.347, 8.059, 10.561], [4.352, 3.371, 7.661], [6.342, 1.529, 11.994], [10.084, 5.055, 5.653], [0.534, 0.724, 6.487], [9.721, 4.183, 10.097], [1.067, 7.062, 6.106], [2.583, 0.865, 12.221], [6.134, 4.221, 12.124], [8.748, 9.251, 8.237], [8.274, 3.358, 5.244], [9.363, 3.619, 7.683], [5.638, 2.512, 8.25], [3.956, 2.968, 11.659], [6.327, 10.473, 11.448], [4.498, 6.316, 12.8], [0.514, 4.395, 11.039], [4.597, 10.316, 5.685], [0.81, 0.624, 8.117], [6.348, 6.304, 8.991], [2.564, 2.208, 11.314], [3.197, 7.252, 12.472], [2.168, 0.381, 9.007], [7.698, 5.417, 8.986], [7.098, 9.386, 12.444], [1.652, 5.096, 10.123], [0.054, 9.389, 18.612], [3.658, 6.78, 15.363], [7.235, 10.783, 20.283], [1.991, 2.687, 23.505], [1.832, 11.957, 19.768], [3.739, 5.43, 20.27], [3.74, 9.085, 23.937], [3.74, 11.892, 23.878], [7.238, 11.894, 23.886], [7.242, 3.836, 23.936], [3.74, 6.643, 23.883], [7.416, 2.762, 19.573], [5.574, 10.954, 18.27], [9.005, 2.761, 13.257], [8.98, 6.69, 21.929], [3.793, 10.785, 20.298], [8.989, 9.411, 22.122], [8.989, 2.689, 23.508], [5.489, 11.938, 21.924], [4.895, 3.075, 18.187], [7.196, 8.524, 16.719], [3.941, 9.522, 18.798], [5.368, 6.178, 17.788], [1.99, 7.937, 23.51], [0.188, 10.674, 20.304], [5.775, 8.521, 19.25], [8.979, 11.938, 21.924], [2.688, 2.581, 18.049], [7.238, 6.645, 23.891], [5.489, 6.689, 21.929], [5.491, 2.688, 23.509], [1.815, 12.162, 15.4], [5.344, 6.589, 19.742], [8.665, 8.425, 19.146], [3.74, 3.833, 23.936], [0.241, 5.274, 22.41], [8.865, 7.139, 16.365], [1.959, 6.378, 19.677], [1.988, 6.685, 21.927], [3.686, 2.754, 19.994], [3.742, 10.523, 22.407], [1.991, 4.159, 22.118], [5.49, 9.41, 22.124], [1.988, 11.934, 21.922], [1.642, 7.118, 15.946], [9.115, 6.532, 19.758], [0.238, 11.893, 23.875], [0.241, 9.085, 23.936], [-0.125, 6.437, 15.168], [0.254, 2.587, 19.544], [0.241, 10.522, 22.406], [4.388, 3.785, 14.993], [7.24, 5.279, 22.413], [9.044, 12.154, 19.824], [7.242, 9.087, 23.938], [3.741, 5.274, 22.409], [0.233, 5.385, 20.289], [5.761, 12.268, 19.845], [0.242, 3.834, 23.935], [8.989, 7.94, 23.513], [5.492, 4.161, 22.124], [7.212, 5.842, 20.233], [7.241, 9.642, 18.418], [5.491, 7.938, 23.514], [8.99, 4.162, 22.122], [0.239, 6.644, 23.881], [2.314, 9.106, 15.537], [5.478, 7.14, 16.177], [3.411, 7.841, 19.597], [1.99, 9.408, 22.12], [0.502, 7.815, 19.678], [7.24, 10.528, 22.41], [8.985, 10.847, 18.22], [-0.962, 2.897, 16.606], [1.967, 10.306, 18.434], [7.29, 2.757, 16.042], [0.873, 11.603, 15.027], [8.417, 2.833, 16.345], [4.063, 10.405, 15.022], [7.164, 6.364, 15.337], [3.31, 4.138, 14.742], [4.201, 8.97, 16.737], [0.023, 8.392, 16.84], [3.742, 2.882, 18.684], [9.192, 1.84, 12.567], [8.968, 5.972, 17.848], [2.233, 4.44, 14.449], [3.506, 9.53, 15.705], [8.452, 5.018, 14.122], [9.388, 0.946, 11.858], [4.928, 12.089, 16.248], [1.869, 6.322, 17.671], [-0.088, 11.078, 14.624]]}, "run_times": ["melt and quench of 2 cells with the learned potential PET-MAD, 64 runs (165 atoms): 2,186 to 5,695 s each on 4 vCPUs (AMD EPYC, Intel Xeon).", "r²SCAN relaxation, 126 runs (165 atoms): 220 to 1,682 s each on 16 vCPUs (AMD EPYC, Intel Xeon).", "HSE06 single point, 4 runs (165 atoms): 579 to 944 s each on 16 vCPUs (AMD EPYC, Intel Xeon)."]}